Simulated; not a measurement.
{"formula": "MgMnPd14", "space_group": "P4/mmm", "property": "plasma frequency and Fermi velocity", "method": {"name": "r²SCAN", "program": "The DFT code and BoltzTraP2 26.3.1", "known_error": "In our tests on 28 metals, its plasma frequencies missed the measured ones by 13% in the median and were mostly too high, most of all in the magnets Fe and FeSn, at 1.7 and 2.6 times the measured."}, "notes": ["The sums over the Fermi surface are at 300 K, without spin–orbit coupling. The plasma frequency is Drude's, unscreened. All electrons are taken to have one mean free path λ, which isn't calculated. Correlations that make electrons heavier are left out.", "These are the figures of the magnetic order that is given, and can change much with that order.", "The remaining notes are on the crystal's structure and ground state.", "r²SCAN can give a metal moments that are too large, or that the real one lacks, and can choose the wrong order."], "caution": "Some of these results are doubtful; see the notes after them.", "values": {"plasma_frequency_eV": 4.8, "rms_fermi_velocity_1e5_m_per_s": 3.64, "resistivity_times_mean_free_path_1e-16_ohm_m2": 9.61, "lowest_plasma_frequency_eV": 4.24, "highest_plasma_frequency_eV": 5.06, "resistivity_times_mean_free_path_along_best_axis_1e-16_ohm_m2": 8.84, "resistivity_times_mean_free_path_along_worst_axis_1e-16_ohm_m2": 11.6, "spin_polarisation_of_current_percent": 4}, "structure": {"cell": {"a": 5.519, "c": 7.856}, "sites": [["Mg", "1a", 0, 0, 0], ["Mn", "1c", 0.5, 0.5, 0], ["Pd", "1b", 0, 0, 0.5], ["Pd", "1d", 0.5, 0.5, 0.5], ["Pd", "2e", 0, 0.5, 0.5], ["Pd", "2f", 0, 0.5, 0], ["Pd", "8r", 0.2508, 0.2508, 0.2472]], "relaxed_in": "r²SCAN", "starting_structure": "a calculated one from the Alexandria database"}, "ground_state": {"method": "r²SCAN", "program": "dft", "energy_above_hull_meV_per_atom": 8, "magnetic_order": "ferromagnetic"}, "notes_on_the_results": {"notes": ["The plasma frequency is 5.06 eV in the ab plane and 4.24 along c, with a root mean square of 4.80.", "The resistivity times λ is 8.84 × 10⁻¹⁶ Ω m² in the ab plane and 11.6 along c, with a harmonic mean of 9.61.", "The mean plasma frequency is 3.46 eV for the majority spin and 3.33 eV for the minority spin, which add in squares. In these sums the two spins have 0.32 and 0.68 states per eV and atom, with root-mean-square velocities of 4.64 and 3.06 × 10⁵ m/s. With one relaxation time, the current's spin polarisation is 4%, in favour of the majority spin.", "A check of the slopes at some points suggests that the interpolation makes the plasma frequency about 5% too low."]}, "run_times": {"this_property": ["r²SCAN single point with band energies, 80 runs (16 atoms, 1,152 k-points, spin-polarised): from 37 s (bands at 100 k-points) to 3.9 min (bands at 259 k-points) on 16 vCPUs, summing to 2.5 h.", "BoltzTraP2, band interpolation and Boltzmann transport, 5 runs (16 atoms, 36 bands): from 16 s (40 irreducible k-points) to 61 s (1,443 irreducible k-points) on 4 vCPUs (AMD EPYC), summing to 2.9 min.", "BoltzTraP2, band interpolation and Boltzmann transport, 2 runs (16 atoms, 36 bands): 3.0 min (3,888 irreducible k-points) and 10 min (10,625 irreducible k-points) on 32 vCPUs (AMD EPYC).", "Together these used 48 vCPU-hours."]}}